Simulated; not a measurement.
{"formula": "K2PuCl6", "space_group": "C2/m", "property": "relaxed structure and formation energy", "method": {"name": "r²SCAN+U (U = 1 eV on Pu)", "program": "dft", "known_error": "On 18 oxides and halides of Np and Pu in our tests, each left out of the fit of its elements' energies, it missed measured formation enthalpies by 0.04 eV per atom on average, but, partly against estimated enthalpies, it put some halides 0.05 to 0.27 too low."}, "notes": ["DFT took every step of the relaxation. No distortion of lower symmetry was looked for, except any that an order of spins or orbitals brings, so the crystal may be unstable against one.", "The values with spin–orbit coupling rest on a further run, with no atom moved and the spins started along c. All the others leave it out.", "The hull is built from a list of measured and predicted phases of these elements, in the same method. Most of those were relaxed by a learned potential and then loosely by DFT, which in a few left the potential's cell as it was.", "The energies of the metals with a U, and of O₂, F₂ and Cl₂, each have a shift that is fitted to measured formation enthalpies.", "The density takes Pu's mass number as 244.", "A label such as Cl1 counts that element's sites, in the structure's order.", "The formation energy is relative to bcc K, Pu's fitted energy and Cl₂'s fitted energy.", "A real form can lie above another if it is made at high pressure or temperature. DFT can also misrank two forms, as r²SCAN puts rutile above anatase, and hcp Co above bcc.", "The moments on plutonium are the spins alone, without the orbital moment, which opposes the spin and is usually as large or larger. The real moments on plutonium, and their order, may be quite different, or they may vanish.", "Plutonium has no stable isotope, so this crystal is radioactive.", "The formation energy isn't corrected for spin–orbit coupling.", "In our tests on NpO₂ and PuO₂, the gap in r²SCAN+U was 0.9 to 1.4 eV too narrow (against the measured gaps in McCleskey et al., J. Appl. Phys. 113, 013515, 2013).", "With spin–orbit coupling a gap in r²SCAN+U is usually too narrow, so it needn't be nearer the real one than the gap without.", "r²SCAN+U can choose the wrong magnetic order, or give one to a crystal that really has none."], "caution": "Some of these results are doubtful; see the notes after them.", "values": {"formation_energy_eV_per_atom": -2.168, "energy_above_hull_meV_per_atom": 17, "band_gap_eV": 1.66, "gap_is_direct": false, "least_direct_gap_eV": 1.68, "density_g_per_cm3": 3.16, "volume_Å3_per_atom": 31.19, "magnetic_order": "ferromagnetic", "kind_of_order_is_decided_in_this_method": false, "net_moment_μB_per_formula_unit": 4.0, "band_gap_with_spin_orbit_eV": 1.47, "dimensions_of_bonding": 3, "is_polar": false, "nearest_neighbours_Å": {"Pu–Cl": 2.6, "K–Cl": 3.14}, "neighbours": {"K": "7 Cl (5 at 3.14 to 3.30 and 2 at 3.75 Å) [2 more Cl at 4.02 Å]", "Pu": "6 Cl (4 at 2.60 and 2 at 2.61 Å) [PuCl₆ octahedron]", "Cl1": "1 Pu at 2.61 Å and 3 K (1 at 3.14 and 2 at 3.75 Å)", "Cl2": "1 Pu at 2.60 Å and 2 K at 3.23 and 3.30 Å"}, "lowest_mixture_of_other_formulas": [{"formula": "K2PuCl5", "space_group": "Pnma", "share_of_atoms": 0.711, "formation_energy_eV_per_atom": -2.403, "structure_is_from": "the Materials Project"}, {"formula": "KCl3", "space_group": "Pnma", "share_of_atoms": 0.178, "formation_energy_eV_per_atom": -1.182, "structure_is_from": "our own calculations"}, {"formula": "PuCl4", "space_group": "I4_1/a", "share_of_atoms": 0.111, "formation_energy_eV_per_atom": -2.027, "structure_is_by_analogy": true}], "energy_above_that_mixture_meV_per_atom": -24, "lower_form_from_a_second_start": {"space_group": "C2/m", "cell": {"a": 12.556, "b": 7.168, "c": 7.458, "beta": 123.62}, "sites": [["K", "4i", 0.2355, 0, 0.7156], ["Pu", "2a", 0, 0, 0], ["Cl", "4i", 0.2425, 0, 0.1464], ["Cl", "8j", 0.0512, 0.2481, 0.2923]]}}, "measured": ["The calculation began from the structure of COD 1530441 (Morss and Fujino, Journal of Solid State Chemistry 72, 338, 1988).", "Measured: volume 31.14 Å³/atom (diffraction)."], "structure": {"cell": {"a": 12.845, "b": 7.346, "c": 7.396, "beta": 126.44}, "sites": [["K", "4i", 0.2506, 0, 0.7362], ["Pu", "2a", 0, 0, 0], ["Cl", "4i", 0.2423, 0, 0.1515], ["Cl", "8j", 0.0504, 0.2519, 0.2886]], "relaxed_in": "r²SCAN+U (U = 1 eV on Pu)", "before_relaxation": {"source": "a measured one from the Crystallography Open Database", "space_group": "C2/m", "cell": {"a": 12.337, "b": 7.611, "c": 7.218, "beta": 124.2}, "sites": [["K", "4i", 0.2772, 0, 0.786], ["Pu", "2a", 0, 0, 0], ["Cl", "4i", 0.2519, 0, 0.242], ["Cl", "8j", 0, 0.2595, 0.2278]]}}, "notes_on_the_results": {"notes": ["The crystal's relaxation moved far from the starting structure.", "Started from a learned potential's guess instead, DFT relaxes the crystal into another form, with space group C2/m and 31.05 Å³ per atom, which is 6 meV per atom lower. That form is ferromagnetic, with moments of up to 3.86 μB within atomic spheres.", "Neighbours in that form: K has 7 Cl (5 at 3.16 to 3.26 and 2 at 3.70 Å) [2 more Cl at 3.99 Å]. Pu has 6 Cl at 2.60 Å [PuCl₆ octahedron, angles 86 to 94°]. Cl1 has 1 Pu at 2.60 Å and 3 K (1 at 3.16 and 2 at 3.70 Å). Cl2 has 1 Pu at 2.60 Å and 2 K at 3.22 and 3.26 Å.", "The other values and the later notes are of the crystal, and not of that form.", "The crystal lies 17 meV per atom above another structure of this formula, one from Alexandria in space group P2_1/c. That structure has a formation energy of −2.185 eV per atom and 32.1 Å³ per atom, and is listed with 18 atoms in its primitive cell. On its own mesh of k-points, that structure's gap is 1.7 eV in r²SCAN+U (a full calculation may find another magnetic order, and a gap that differs by about 1 eV).", "The relaxed crystal is itself among the listed phases, one from the Materials Project, and the Materials Project or the COD lists a sample in its space group.", "The magnetic order is undecided, since the lowest states are too close to rank with confidence. The spins lie 7.3 Å or more apart and hardly couple, so they would be paramagnetic at all but the lowest temperatures.", "Occupations of the f shells' natural orbitals, out of 1 for each spin, with U = 1 eV on Pu: Pu, majority 0.99 × 4, 0.19, 0.17, 0.11 and minority 0.12, 0.11, 0.10, 0.04 × 3, 0.00. These 5f orbitals are found without spin–orbit coupling, which would mix them, so the real states are combinations of them.", "The electrons with a U may settle in several states, and this is the lowest that a search found in this cell.", "The band gap is indirect, from the zone-boundary point k = (0, 0, 0.5) to the zone-boundary point k = (1, 0, −0.5). Both edges of the gap belong to the majority spin. The least direct gap within one spin lies at the zone-boundary point k = (1, 0, −0.5). Here k is in the reciprocal axes of the conventional cell."]}, "run_times": {"relaxation_and_ground_state": ["r²SCAN+U single point, 21 runs (spin-polarised): from 14 s (9 atoms, 3×3×3 k-mesh, light settings) to 56 s (18 atoms, 18 k-points, light settings) on 4 vCPUs (AMD EPYC), summing to 12 min.", "r²SCAN+U single point, 10 runs (spin-polarised): from 17 s (18 atoms, 18 k-points, light settings) to 1.8 min (18 atoms, 72 k-points) on 16 vCPUs (AMD EPYC), summing to 6.5 min.", "r²SCAN+U search for the lowest filling of the orbitals, 4 runs (9 atoms, 2×2×2 k-mesh, spin-polarised, light settings): 16 to 38 s each on 4 vCPUs (AMD EPYC), summing to 96 s.", "r²SCAN+U relaxation, 2 runs (9 atoms, spin-polarised): 57 s (36 k-points, 7 steps) and 69 s (3×3×3 k-mesh, 9 steps) on 16 vCPUs (AMD EPYC).", "r²SCAN+U relaxation (9 atoms, 24 k-points, spin-polarised, 12 steps): 3.5 min on 4 vCPUs (AMD EPYC).", "r²SCAN+U single point with band energies, 2 runs (9 atoms, 144 k-points, spin-polarised): 22 s (bands at 47 k-points) and 35 s (bands at 77 k-points) on 16 vCPUs (AMD EPYC).", "r²SCAN+U single point with band energies (9 atoms, 24 k-points, bands at 13 k-points, spin-polarised): 20 s on 4 vCPUs (AMD EPYC).", "r²SCAN+U+SOC single point with band energies, 2 runs (9 atoms, 24 k-points): 34 s (bands at 13 k-points) and 2.5 min (with a search for the band edges over many further k-points) on 16 vCPUs (AMD EPYC).", "Together these used 4.5 vCPU-hours."]}}